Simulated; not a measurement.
{"formula": "InNbO4", "space_group": "P2/c", "property": "relaxed structure and ground state", "method": {"name": "r²SCAN", "program": "VASP 6.6.1", "in_general": "The crystal is relaxed with density functional theory in VASP, a plane-wave PAW code, using r²SCAN, a meta-GGA functional, with spin. DFT starts from a learned potential's guess (PET-MAD or PET-OMat) where that lies near the starting structure, and from the starting structure too where the guess goes far. A few collinear magnetic orders are tried wherever a moment survives, and the relaxation keeps the starting symmetry unless such an order lowers it. All this is at 0 K, for perfectly ordered crystals, without zero-point energy, spin–orbit coupling, a Hubbard U or long-range dispersion forces. VASP gives the energies, forces and stresses, and our own optimiser moves the atoms and the cell, with the stress corrected for the finite cutoff."}, "values": {"volume_Å3_per_atom": 12.1, "density_g_per_cm3": 6.22, "formation_energy_eV_per_atom": -2.518, "cohesive_energy_eV_per_atom": 5.85, "band_gap_eV": 3.75, "least_direct_gap_eV": 3.88, "magnetic_order": "none"}, "structure": {"cell": {"a": 4.856, "b": 5.799, "c": 5.155, "beta": 91.01}, "sites": [["In", "2e", 0, 0.1809, 0.25], ["Nb", "2f", 0.5, 0.678, 0.25], ["O", "4g", 0.2405, 0.1188, 0.5984], ["O", "4g", 0.2849, 0.3973, 0.0616]], "relaxed_in": "r²SCAN", "starting_structure": "a measured one from the Crystallography Open Database", "before_relaxation": {"space_group": "P2/c", "cell": {"a": 4.835, "b": 5.771, "c": 5.144, "beta": 91.13}, "sites": [["In", "2e", 0, 0.1825, 0.25], ["Nb", "2f", 0.5, 0.6779, 0.25], ["O", "4g", 0.24, 0.118, 0.599], ["O", "4g", 0.283, 0.398, 0.062]]}}, "measured": ["Measured at an unlisted temperature: a = 4.835 Å, b = 5.771 Å, c = 5.144 Å and β = 91.13° (Brixner and Chen, Materials Research Bulletin 15, 607, 1980; COD 1524100). The relaxed volume is 1.1% larger. In the measured cell, the relaxed fractional coordinates put every atom within 0.01 Å of its measured place."], "notes_on_the_results": {"notes": ["Relaxed InNbO₄: space group P2/c, 12 atoms in the primitive cell, 12.10 Å³ per atom, 6.22 g/cm³", "Neighbours: In has 6 O (2 at 2.12, 2 at 2.16 and 2 at 2.24 Å) [InO₆ octahedron, angles 78 to 107°]. Nb has 6 O (2 at 1.88, 2 at 1.98 and 2 at 2.16 Å) [NbO₆ octahedron, uneven bonds, angles 74 to 103°]. O1 has 1 Nb at 1.88 Å and 2 In at 2.16 and 2.24 Å. O2 has 2 Nb at 1.98 and 2.16 Å and 1 In at 2.12 Å. The shortest Nb–Nb distance is 3.30 Å, In–In 3.32 Å and In–Nb 3.60 Å.", "Formation energy: −2.518 eV per atom, from tetragonal In (space group I4/mmm), bcc Nb (space group Im-3m) and O₂ molecules.", "Magnetism: no moments survive from a start with parallel spins.", "Band gap (r²SCAN): 3.75 eV, indirect, from a point near k = (0.31, 0, −0.26) to a point near k = (0.16, 0, 0.49). The least direct gap is 3.88 eV, at the zone-boundary point k = (0, 0.5, 0). Here k is in the reciprocal axes of the conventional cell."]}, "run_times": {"this_calculation": ["VASP, r²SCAN single point, 2 runs (12 atoms): 2.3 min (36 k-points, spin-polarised, light settings) and 6.0 min (150 k-points) on 4 vCPUs (AMD EPYC).", "The learned potential PET-OMat, finite-difference Hessian to precondition DFT's relaxation (12 atoms): 7 s on 4 vCPUs (Intel Xeon).", "VASP, r²SCAN relaxation (12 atoms, 36 k-points, 2 steps): 73 s on 16 vCPUs (Intel Xeon).", "VASP, r²SCAN single point with band energies (12 atoms, 72 k-points, bands at 237 k-points): 9.2 min on 16 vCPUs (AMD EPYC).", "Together these used 3.3 vCPU-hours."]}}